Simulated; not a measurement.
{"formula": "ScMg2Au8", "space_group": "C2/m", "property": "orbital make-up of the electronic states", "method": {"name": "r²SCAN, with Löwdin's projections of the states", "program": "our DFT code", "known_error": "In our tests on 61 crystals, our DFT code and VASP agreed within 0.05 eV on a centre and 1 point on a share nine times in ten, but another choice of orbitals often changes a share by 10 to 60% of itself, and typically moves a centre by 0.1 eV, or by 0.3 for an early metal's d and 0.7 for a metal's p."}, "notes": ["Our DFT code projects the states on free atoms' orbitals, made orthogonal by Löwdin's method, and our own script averages over energy, so counts and shares are approximate.", "A shell's centre is the mean energy of the middle 80% of its filled states, over all its element's atoms, and its marks are the means around their 10% and 90% points. Its count includes its share of the bonds, so a formally empty shell has one too.", "Energies are from the Fermi level, and states are counted down to −12 eV, or −17 for Sc 3d. A shell may have gaps between its marks, so its centre is a mean and needn't be a level. Weight in a distant band can pull a mark far out, and the centre too.", "Densities of states are of both spins, and are converged to about 5%, except beside narrow peaks and in dips. Those at the Fermi level are averaged over about 0.1 eV, so beside a steep edge they take in its tail.", "The d shell of Sc is wide enough to take in part of the neighbours' states, so its weight in the filled states and at the Fermi level can be too high.", "These states are calculated without spin–orbit coupling, which would split Au 5d."], "caution": "Some of these results are doubtful; see the notes after them.", "values": {"filled_shells": {"Sc 3d": {"electrons_per_atom": 1.9, "centre_eV": -2.99, "lower_mark_eV": -6.5, "upper_mark_eV": -0.4}, "Au 5d": {"electrons_per_atom": 9.7, "centre_eV": -4.85, "lower_mark_eV": -6.5, "upper_mark_eV": -3.1}}, "states_at_the_fermi_level_per_eV_per_atom": 0.29, "mean_states_per_eV_per_atom_in_ranges_from_the_fermi_level": {"−1.5 to 0 eV": 0.29, "−0.3 to 0 eV": 0.26, "0 to 0.3 eV": 0.28, "0 to 1.5 eV": 0.37}, "shares_at_the_fermi_level_percent": {"Sc 3d": 18, "Au 5d": 15, "the rest": 66}, "states_at_the_fermi_level_per_eV_per_atom_of_its_element": {"Sc 3d": 0.58, "Au 5d": 0.061}}, "structure": {"cell": {"a": 14.788, "b": 4.11, "c": 6.642, "beta": 106.96}, "sites": [["Sc", "2a", 0, 0, 0], ["Mg", "4i", 0.2785, 0, 0.3457], ["Au", "4i", 0.1018, 0, 0.4525], ["Au", "4i", 0.1786, 0, 0.9082], ["Au", "4i", 0.3587, 0, 0.8079], ["Au", "4i", 0.4588, 0, 0.2719]], "relaxed_in": "r²SCAN", "starting_structure": "a calculated one from the Alexandria database"}, "ground_state": {"method": "r²SCAN", "program": "our DFT code", "energy_above_hull_meV_per_atom": 25, "magnetic_order": "none"}, "repeats": [{"of": "the analysis of the shells", "report": ["Our own script projected VASP's r²SCAN states of our DFT code's structure on free atoms' orbitals, made orthogonal by Löwdin's method, so counts and shares are approximate.", "Filled states per atom, of the shells that this analysis covers, with their centre, and in brackets their mean energies around the 10% and the 90% mark: Sc 3d, 1.9 electrons at −2.98 eV (−6.52 to −0.36); Au 5d, 9.8 electrons at −4.87 eV (−6.50 to −3.14).", "Energies are from the Fermi level, and states are counted down to −12 eV, or −17 for Sc 3d. A shell may have gaps between its marks, and a little weight in a distant band can pull either one far out. The d shell of Sc is wide enough to take in part of its neighbours' states, so its count can be too high."]}, {"of": "the analysis of the Fermi level", "report": ["Our own script projected VASP's r²SCAN states of our DFT code's structure on free atoms' orbitals, made orthogonal by Löwdin's method, so counts and shares are approximate.", "States at the Fermi level, per eV and per atom of each element: Sc 3d 0.575 and Au 5d 0.058. So the states there are 19% Sc 3d, 15% Au 5d and 66% in other orbitals. The d shell of Sc is wide enough to take in part of its neighbours' states, so its share can be too high.", "All the states, of both spins, per eV and atom: 0.281 at the Fermi level. Below it they average 0.257 over 0.3 eV and 0.287 over 1.5 eV, and above it 0.284 and 0.374.", "Within 1.5 eV of the Fermi level, and averaged over about 0.1 eV, that density is highest (0.52) at +1.35 eV. It is lowest (0.24) at −0.25 eV."]}], "notes_on_the_results": {"notes": ["Within 1.5 eV of the Fermi level the density of states, per eV and atom and averaged over about 0.1 eV, is highest (0.52) at +1.35 eV. Within 1.5 eV of the Fermi level it is lowest (0.24) at −0.25 eV.", "The rest of the states lies in shells that aren't named, such as most elements' outer s, or in no orbital, as between the atoms. At the Fermi level it is so large that the named shells are a poor description. Most metals' empty p shells aren't projected on, so their neighbours' counts and shares take in part of that weight."]}, "run_times": {"this_property": ["Our DFT code, r²SCAN single point with density of states (11 atoms, 486 k-points, 3,179-point k-mesh for the density of states): 1.7 min on 16 vCPUs (Intel Xeon)."]}}